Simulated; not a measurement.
{"material": "I4/mcm Mo₅Si₃(101) on P6₃/mmc Ti₂AlC(0001)", "family": "joints between two conductors", "design": {"substrate": "Ti2AlC", "film": "Mo5Si3", "fit": 1}, "method": "One abrupt interface between two stoichiometric slabs in vacuum, at 0 K, with the film strained to the substrate. Each crystal was relaxed beforehand in r²SCAN+rVV10 in VASP. The learned potential PET-MAD ranked its faces and endings, and with D3 chose the arrangement, and but for a ferromagnet set the film's thinning and inner displacements and each slab's far face, which DFT holds as they are. r²SCAN+rVV10 in our DFT code (PAW, 480 eV, dipole correction) relaxed up to 6 Å on each side of the interface, and the same atoms of each slab alone, for up to three pairs of endings. The values are those of the pair with the highest work of separation less what its two cuts cost in the potential.", "check_against_measurements": {"summary": "The works were compared with published values for 30 pairs. The 6 pairs of solid elements, whose values rest on estimated surface energies, were 0.27 J/m² off (root mean square), but the 24 of a metal on a carbide, nitride or boride, mostly measured as liquid drops and then raised by 28% (the median by which the solid metals' calculated surface energies exceed their liquids' measured surface tensions), were 1.3 J/m² too high on average, and their differences hardly beat predicting none (1.15 against 1.26 J/m²). The work functions of 41 faces, nearly all of elements, were 0.31 eV off, and 0.11 eV too low on average. Works between other compounds, and the distance, are unchecked. About a fifth of the library was added after this comparison: most of its magnets, ordered alloys and semimetals, every crystal of over 24 atoms, and those with Pr, Nd or a noble gas.", "properties": {"work of separation": {"bar": "missed, with an error in a change of 1.18 J/m², against a bar of 0.45 and 1.44 for predicting no change", "least_change_taken_as_resolved": "1.45 J/m²"}, "contact potential": {"bar": "missed, with an error in a change of 0.41 eV, against a bar of 0.30 and 0.82 for predicting no change", "least_change_taken_as_resolved": "0.45 eV"}}}, "known_limit": "Where a line on other endings gives only their values, their warnings weren't printed. Such an ending may have a field, charge in its bands, next to no gap or rearranged atoms, as about half of those in a test of junctions did.", "warnings": ["Nothing tests whether the two crystals would react, or whether this interface could be grown. Other faces, endings or oxygen contents can give very different values."], "substrate": {"formula": "Ti2AlC", "space_group": "P6_3/mmc", "lattice_lengths_A": [3.052, 3.052, 13.682], "face": "(0001)", "cells_in_the_ending": 1, "outer_planes_before_relaxing": "Ti, C at 1.1 Å, Ti at 2.3 Å", "bare_work_function_eV": 4.82}, "film": {"formula": "Mo5Si3", "space_group": "I4/mcm", "lattice_lengths_A": [9.634, 9.634, 4.892], "face": "(101)", "cells_in_the_ending": 1, "outer_planes_before_relaxing": "Mo, MoSi at 0.5 Å, Mo₂Si at 0.8 Å, Si at 1.1 Å", "bare_work_function_eV": 4.71}, "fit": "2 cells of Mo₅Si₃(101) on 12 of Ti₂AlC(0001), with [010] along [1-210], in 96.8 Å² and 192 atoms; the film is strained by −2.1% and −5.0% in the plane and +3.1% along its normal", "values": {"work_of_separation_J_per_m2": 4.57, "shortest_distance_across_A": 2.41, "contact_potential_eV": -0.11}, "standard_errors": {}, "definitions": {"work_of_separation_J_per_m2": "The energy to part the interface into two relaxed slabs, with the film still strained.", "shortest_distance_across_A": "The shortest distance between an atom of the substrate and one of the film.", "contact_potential_eV": "The film's work function less the substrate's, on the bare faces that join."}, "search": ["the learned potential PET-MAD, with D3's dispersion, relaxed 96 placings of 6 pairs of endings, and has a work of separation of 4.95 J/m² for this one", "Ti₂AlC ends, before relaxing and in one cell of its face, in Ti, C at 1.1 Å, Ti at 2.3 Å", "Mo₅Si₃ ends, before relaxing and in one cell of its face, in Mo, MoSi at 0.5 Å, Mo₂Si at 0.8 Å, Si at 1.1 Å"], "other_endings": ["in the same DFT with Mo₅Si₃ ending in MoSi, Mo₂Si at 0.4 Å, Si at 0.7 Å, Mo at 1.1 Å, which ranks 0.14 J/m² behind: contact potential −0.22 eV and work of separation 4.63 J/m²", "in the same DFT with Mo₅Si₃ ending in Mo, Mo at 0.7 Å, MoSi at 1.2 Å, Mo₂Si at 1.5 Å, which ranks 0.47 J/m² behind: contact potential −0.60 eV and work of separation 4.29 J/m²"], "bonding": "shortest distance across 2.41 Å (Mo–Ti, the film's atom first); contacts within 1.17 times their covalent radii and 0.7 Å of both atoms' shortest: Mo–Ti 22.7 per nm² at 2.41–3.49 Å, Si–Ti 14.5 per nm² at 2.52–3.09 Å", "structure": {"cell_A": [[-4.578, -7.929, 0.0], [9.156, -5.286, 0.0], [0.0, 0.0, 40.32]], "symbols": "Al Ti C Ti Al Ti C Ti Al Ti C Ti Al Ti C Ti Al Ti C Ti Al Ti C Ti Al Ti C Ti Al Ti C Ti Al Ti C Ti Al Ti C Ti Al Ti C Ti Al Ti C Ti Al Ti C Ti Al Ti C Ti Al Ti C Ti Al Ti C Ti Al Ti C Ti Al Ti C Ti Al Ti C Ti Al Ti C Ti Al Ti C Ti Al Ti C Ti Al Ti C Ti Al Ti C Ti Mo Si Mo Mo Si Mo Si Mo Mo Si Mo Mo Si Mo Si Mo Mo Si Mo Mo Si Mo Si Mo Mo Si Mo Mo Si Mo Si Mo Mo Si Mo Mo Si Mo Si Mo Mo Si Mo Mo Si Mo Si Mo Mo Si Mo Mo Si Mo Si Mo Mo Si Mo Mo Si Mo Si Mo Mo Si Mo Mo Si Mo Si Mo Mo Si Mo Mo Si Mo Si Mo Mo Si Mo Mo Si Mo Si Mo Mo Si Mo Mo Si Mo Si Mo", "substrate_atoms": 96, "positions_from_the_learned_potential_A": [[-1.52, -6.17, 7.43], [0.0, -7.05, 9.66], [-1.52, -7.93, 10.82], [-1.52, -6.17, 11.97], [-0.0, -7.05, 14.22], [-1.51, -6.17, 16.45], [-1.52, -7.93, 17.63], [0.01, -7.02, 18.76], [6.11, -8.81, 7.43], [-1.52, -4.41, 9.66], [-3.05, -5.29, 10.82], [6.1, -8.81, 11.97], [-1.53, -4.41, 14.22], [6.12, -8.8, 16.47], [-3.02, -5.24, 17.6], [-1.43, -4.4, 18.74], [3.06, -8.81, 7.43], [4.58, -9.69, 9.66], [3.05, -10.57, 10.82], [3.05, -8.81, 11.97], [4.58, -9.69, 14.22], [3.05, -8.87, 16.46], [3.06, -10.6, 17.71], [4.61, -9.68, 18.83], [1.53, -6.17, 7.43], [3.05, -7.05, 9.66], [1.53, -7.93, 10.82], [1.53, -6.17, 11.97], [3.05, -7.05, 14.22], [1.52, -6.19, 16.42], [1.49, -7.98, 17.55], [3.02, -7.13, 18.59], [0.01, -3.53, 7.43], [1.53, -4.41, 9.66], [0.0, -5.29, 10.82], [0.0, -3.52, 11.97], [1.53, -4.41, 14.22], [0.02, -3.51, 16.45], [0.03, -5.28, 17.57], [1.56, -4.41, 18.77], [7.64, -6.17, 7.43], [0.0, -1.76, 9.66], [-1.52, -2.64, 10.82], [7.63, -6.17, 11.97], [-0.0, -1.76, 14.22], [7.61, -6.15, 16.48], [7.62, -7.93, 17.58], [-0.02, -1.73, 18.67], [4.58, -6.17, 7.43], [6.11, -7.05, 9.66], [4.58, -7.93, 10.82], [4.58, -6.17, 11.97], [6.1, -7.05, 14.22], [4.6, -6.17, 16.47], [4.6, -7.96, 17.6], [6.09, -7.06, 18.85], [3.06, -3.53, 7.43], [4.58, -4.41, 9.66], [3.05, -5.29, 10.82], [3.05, -3.52, 11.97], [4.58, -4.41, 14.22], [3.06, -3.51, 16.5], [3.04, -5.31, 17.56], [4.5, -4.44, 18.8], [-3.05, -8.81, 7.43], [-1.52, -9.69, 9.66], [1.53, -2.64, 10.82], [-3.05, -8.81, 11.97], [-1.53, -9.69, 14.22], [-3.04, -8.81, 16.48], [1.55, -2.63, 17.62], [-1.58, -9.64, 18.99], [4.58, -11.46, 7.43], [-3.05, -7.05, 9.66], [0.0, -0.0, 10.82], [4.58, -11.45, 11.97], [-3.05, -7.05, 14.22], [4.56, -11.43, 16.49], [4.57, -13.19, 17.57], [-3.04, -6.99, 18.7], [1.53, -11.46, 7.43], [3.05, -12.33, 9.66], [6.11, -5.29, 10.82], [1.53, -11.45, 11.97], [3.05, -12.33, 14.22], [6.11, -3.54, 16.55], [6.1, -5.3, 17.67], [7.66, -4.48, 18.91], [0.01, -8.81, 7.43], [1.53, -9.69, 9.66], [4.58, -2.64, 10.82], [0.0, -8.81, 11.97], [1.53, -9.69, 14.22], [-0.03, -8.85, 16.49], [4.55, -2.64, 17.67], [1.5, -9.68, 18.82], [-1.44, -8.75, 32.89], [3.99, -11.29, 32.67], [0.99, -7.05, 32.4], [3.31, -8.95, 32.47], [-1.38, -6.26, 32.66], [5.99, -9.89, 32.06], [-1.43, -2.88, 32.23], [-3.42, -7.53, 31.64], [-0.27, -4.7, 30.97], [2.42, -1.53, 30.48], [-0.54, -7.68, 30.33], [2.26, -8.54, 30.22], [-2.28, -5.89, 30.14], [4.4, -10.54, 30.0], [1.36, -6.22, 29.79], [6.85, -8.79, 29.38], [-3.23, -7.72, 28.73], [-0.03, -3.69, 28.32], [-0.79, -5.97, 28.06], [1.35, -7.99, 27.94], [5.93, -10.63, 27.92], [4.17, -8.83, 27.82], [-1.09, -8.35, 27.55], [3.87, -11.81, 27.16], [7.05, -8.91, 26.49], [0.57, -0.47, 26.1], [-2.4, -6.6, 25.83], [0.4, -7.44, 25.69], [4.98, -10.1, 25.71], [0.27, -2.87, 25.6], [-0.51, -5.13, 25.27], [-1.87, -9.04, 24.95], [4.07, -11.93, 24.26], [7.26, -7.89, 23.84], [-2.67, -4.88, 23.61], [-0.45, -6.84, 23.34], [4.05, -9.55, 23.48], [0.03, -1.16, 23.37], [-2.89, -7.28, 23.23], [-0.27, -4.12, 22.68], [-1.66, -9.23, 22.1], [0.71, -5.74, 21.04], [4.82, -10.85, 21.42], [-1.65, -6.5, 21.06], [3.11, -9.07, 20.97], [0.72, -8.28, 21.21], [6.76, -9.35, 21.04], [-3.75, -8.1, 20.91], [5.42, -7.43, 32.89], [1.7, -4.68, 32.67], [7.86, -5.73, 32.4], [1.03, -2.34, 32.47], [5.49, -4.94, 32.66], [3.7, -3.28, 32.06], [0.86, -9.49, 32.23], [3.45, -6.21, 31.64], [2.02, -11.31, 30.97], [4.71, -8.14, 30.48], [6.33, -6.36, 30.33], [-0.03, -1.94, 30.22], [4.59, -4.57, 30.14], [2.11, -3.93, 30.0], [8.22, -4.9, 29.79], [-0.02, -10.12, 29.38], [3.64, -6.4, 28.73], [2.26, -10.29, 28.32], [6.08, -4.64, 28.06], [8.22, -6.67, 27.94], [3.64, -4.02, 27.92], [1.88, -2.22, 27.82], [5.78, -7.03, 27.55], [1.58, -5.2, 27.16], [0.18, -10.23, 26.49], [2.86, -7.08, 26.1], [4.47, -5.29, 25.86], [7.29, -6.13, 25.71], [2.7, -3.49, 25.72], [2.55, -9.47, 25.59], [6.37, -3.81, 25.32], [5.0, -7.73, 24.96], [1.78, -5.32, 24.28], [0.38, -9.17, 23.83], [4.25, -3.55, 23.65], [6.34, -5.59, 23.48], [1.75, -2.95, 23.5], [2.34, -7.77, 23.41], [3.92, -5.93, 23.22], [2.01, -10.69, 22.7], [5.14, -7.84, 22.07], [7.77, -4.66, 21.67], [2.66, -4.14, 21.46], [5.4, -5.14, 21.17], [0.85, -2.65, 20.86], [7.65, -7.05, 21.16], [4.67, -2.75, 20.93], [3.07, -6.56, 20.93]], "relaxed_positions_A": [[-1.52, -6.17, 7.43], [0.0, -7.05, 9.66], [-1.52, -7.93, 10.82], [-1.52, -6.17, 11.97], [0.0, -7.05, 14.22], [-1.51, -6.16, 16.47], [-1.51, -7.93, 17.64], [0.02, -7.01, 18.78], [6.11, -8.81, 7.43], [-1.52, -4.41, 9.66], [-3.05, -5.29, 10.82], [6.1, -8.81, 11.97], [-1.53, -4.41, 14.22], [6.12, -8.81, 16.48], [-3.02, -5.25, 17.63], [-1.41, -4.39, 18.77], [3.06, -8.81, 7.43], [4.58, -9.69, 9.66], [3.05, -10.57, 10.82], [3.05, -8.81, 11.97], [4.58, -9.69, 14.22], [3.06, -8.87, 16.48], [3.06, -10.6, 17.73], [4.61, -9.69, 18.86], [1.53, -6.17, 7.43], [3.05, -7.05, 9.66], [1.53, -7.93, 10.82], [1.53, -6.17, 11.97], [3.05, -7.05, 14.22], [1.53, -6.18, 16.43], [1.49, -7.97, 17.56], [3.03, -7.13, 18.63], [0.01, -3.53, 7.43], [1.53, -4.41, 9.66], [0.0, -5.29, 10.82], [0.0, -3.52, 11.97], [1.53, -4.41, 14.22], [0.02, -3.51, 16.45], [0.03, -5.28, 17.57], [1.56, -4.41, 18.75], [7.64, -6.17, 7.43], [0.0, -1.76, 9.66], [-1.52, -2.64, 10.82], [7.63, -6.17, 11.97], [0.0, -1.76, 14.22], [7.61, -6.15, 16.48], [7.63, -7.93, 17.59], [-0.02, -1.72, 18.7], [4.58, -6.17, 7.43], [6.11, -7.05, 9.66], [4.58, -7.93, 10.82], [4.58, -6.17, 11.97], [6.1, -7.05, 14.22], [4.6, -6.18, 16.48], [4.61, -7.95, 17.63], [6.12, -7.06, 18.85], [3.06, -3.53, 7.43], [4.58, -4.41, 9.66], [3.05, -5.29, 10.82], [3.05, -3.52, 11.97], [4.58, -4.41, 14.22], [3.07, -3.5, 16.5], [3.05, -5.3, 17.57], [4.51, -4.44, 18.81], [-3.05, -8.81, 7.43], [-1.52, -9.69, 9.66], [1.53, -2.64, 10.82], [-3.05, -8.81, 11.97], [-1.53, -9.69, 14.22], [-3.03, -8.81, 16.48], [1.55, -2.63, 17.62], [-1.57, -9.65, 18.97], [4.58, -11.46, 7.43], [-3.05, -7.05, 9.66], [0.0, -0.0, 10.82], [4.58, -11.45, 11.97], [-3.05, -7.05, 14.22], [4.57, -11.43, 16.5], [4.58, -13.19, 17.58], [-3.03, -7.0, 18.74], [1.53, -11.46, 7.43], [3.05, -12.33, 9.66], [6.11, -5.29, 10.82], [1.53, -11.45, 11.97], [3.05, -12.33, 14.22], [6.12, -3.53, 16.56], [6.1, -5.3, 17.68], [7.66, -4.49, 18.91], [0.01, -8.81, 7.43], [1.53, -9.69, 9.66], [4.58, -2.64, 10.82], [0.0, -8.81, 11.97], [1.53, -9.69, 14.22], [-0.03, -8.84, 16.51], [4.56, -2.64, 17.68], [1.51, -9.67, 18.83], [-1.47, -8.74, 33.0], [3.97, -11.28, 32.77], [0.97, -7.04, 32.5], [3.29, -8.94, 32.58], [-1.4, -6.25, 32.76], [5.97, -9.88, 32.16], [-1.45, -2.87, 32.33], [-3.44, -7.52, 31.74], [-0.29, -4.69, 31.08], [2.4, -1.52, 30.58], [-0.56, -7.67, 30.44], [2.24, -8.53, 30.32], [-2.3, -5.88, 30.24], [4.38, -10.53, 30.11], [1.34, -6.21, 29.9], [6.83, -8.78, 29.48], [-3.25, -7.71, 28.84], [-0.05, -3.68, 28.43], [-0.81, -5.95, 28.17], [1.33, -7.98, 28.05], [5.91, -10.62, 28.03], [4.15, -8.82, 27.92], [-1.11, -8.34, 27.66], [3.85, -11.8, 27.27], [7.03, -8.9, 26.59], [0.55, -0.46, 26.2], [-2.42, -6.6, 25.92], [0.39, -7.43, 25.76], [4.97, -10.1, 25.79], [0.25, -2.86, 25.7], [-0.54, -5.13, 25.36], [-1.88, -9.03, 25.03], [4.07, -11.94, 24.33], [7.23, -7.86, 23.9], [-2.67, -4.87, 23.69], [-0.44, -6.83, 23.39], [4.05, -9.54, 23.54], [0.03, -1.16, 23.44], [-2.89, -7.27, 23.27], [-0.28, -4.12, 22.83], [-1.7, -9.25, 22.14], [0.64, -5.66, 21.01], [4.79, -10.85, 21.49], [-1.68, -6.51, 21.09], [3.09, -9.05, 21.02], [0.67, -8.25, 21.25], [6.75, -9.37, 21.07], [-3.77, -8.13, 20.96], [5.4, -7.42, 33.0], [1.68, -4.67, 32.77], [7.84, -5.72, 32.5], [1.0, -2.33, 32.58], [5.47, -4.93, 32.76], [3.68, -3.27, 32.16], [0.84, -9.48, 32.33], [3.43, -6.2, 31.74], [2.0, -11.3, 31.08], [4.69, -8.13, 30.58], [6.31, -6.35, 30.44], [-0.05, -1.93, 30.32], [4.57, -4.56, 30.24], [2.09, -3.92, 30.11], [8.2, -4.89, 29.9], [-0.04, -10.1, 29.48], [3.62, -6.39, 28.84], [2.24, -10.28, 28.43], [6.06, -4.63, 28.17], [8.2, -6.65, 28.05], [3.62, -4.01, 28.03], [1.86, -2.21, 27.92], [5.75, -7.02, 27.66], [1.56, -5.19, 27.27], [0.16, -10.22, 26.59], [2.84, -7.07, 26.2], [4.45, -5.29, 25.95], [7.27, -6.11, 25.79], [2.68, -3.48, 25.81], [2.54, -9.48, 25.69], [6.35, -3.82, 25.38], [4.98, -7.72, 25.05], [1.76, -5.32, 24.38], [0.36, -9.15, 23.88], [4.23, -3.54, 23.76], [6.32, -5.59, 23.52], [1.75, -2.95, 23.58], [2.34, -7.78, 23.48], [3.9, -5.92, 23.25], [2.0, -10.7, 22.84], [5.12, -7.82, 22.11], [7.74, -4.67, 21.69], [2.68, -4.12, 21.53], [5.38, -5.13, 21.2], [0.82, -2.73, 20.84], [7.65, -7.06, 21.21], [4.71, -2.75, 20.94], [2.99, -6.51, 20.96]], "largest_force_eV_per_A": 0.046}, "run_times": ["structure search with the learned potential PET-MAD and D3 (192 atoms): 496 s on 16 vCPUs (AMD EPYC).", "r²SCAN+rVV10 relaxation of a slab in our DFT code, 7 runs (96 to 192 atoms): 74 to 669 s each on 16 vCPUs (AMD EPYC, Intel Xeon).", "r²SCAN+rVV10 single point of a slab in our DFT code, 3 runs (192 atoms): 228 to 291 s each on 60 vCPUs (AMD EPYC).", "r²SCAN+rVV10 single point of a slab in our DFT code, 4 runs (96 atoms): 69 to 207 s each on 16 vCPUs (AMD EPYC, Intel Xeon)."]}